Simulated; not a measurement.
{"formula": "K2(HCO3)F·H2O", "space_group": "P2_1/m", "property": "shifts of the vibrations at Γ with pressure", "method": {"name": "harmonic modes at Γ, from force constants by perturbation theory in r²SCAN, in cells with 2% less and more volume, with the shape and atoms relaxed", "program": "The DFT code, with our own scripts for the modes and their slopes", "known_error": "In our tests on 14 insulators without moments, half of 62 measured slopes, all under 10 cm⁻¹ per GPa, were met within 0.4, and nine in ten within 1.1."}, "notes": ["A Grüneisen parameter is −d ln ν/d ln V, and a slope is that times the frequency over the bulk modulus, both at zero pressure and 0 K.", "In our tests, two codes' Grüneisen parameters differed by up to 0.15 for lines above 170 cm⁻¹, and mostly by up to 0.4 for those from 90 to 150, and none under 90 was compared. For a line near 90 cm⁻¹ that pressure softens fast, they were −5.9 and −4.4.", "Polar modes are taken at their transverse frequencies.", "The cell's angles change too, so the axes' changes needn't add up to the volume's.", "The remaining notes are on the crystal's structure and ground state.", "The gap in r²SCAN is typically 20 to 30% too narrow, by our tests."], "values": {"highest_mode_slope_cm-1_per_GPa": -0.4, "highest_mode_gruneisen_parameter": 0.0, "least_gruneisen_parameter_of_modes_from_50_cm-1": -0.9, "modes": [{"frequency_cm-1": 66, "symmetry": "Ag", "allowed_in": "Raman", "gruneisen_parameter": 0.8, "slope_cm-1_per_GPa": 2.0, "kinetic_energy_and_motion": "O 54%, K 33%"}, {"frequency_cm-1": 66, "symmetry": "Bg", "allowed_in": "Raman", "gruneisen_parameter": 0.3, "slope_cm-1_per_GPa": 0.8, "kinetic_energy_and_motion": "O 58%, K 37%"}, {"frequency_cm-1": 72, "symmetry": "Au", "allowed_in": "infrared", "gruneisen_parameter": 0.1, "slope_cm-1_per_GPa": 0.4, "kinetic_energy_and_motion": "K 71%, O 29%"}, {"frequency_cm-1": 85, "symmetry": "Ag", "allowed_in": "Raman", "gruneisen_parameter": 1.5, "slope_cm-1_per_GPa": 4.8, "kinetic_energy_and_motion": "O 57%, K 19%"}, {"frequency_cm-1": 86, "symmetry": "Bg", "allowed_in": "Raman", "gruneisen_parameter": -0.9, "slope_cm-1_per_GPa": -2.8, "kinetic_energy_and_motion": "K 62%, O 25%"}, {"frequency_cm-1": 93, "symmetry": "Au", "allowed_in": "infrared", "gruneisen_parameter": 2.0, "slope_cm-1_per_GPa": 6.8, "kinetic_energy_and_motion": "K 58%, O 33%"}, {"frequency_cm-1": 106, "symmetry": "Bg", "allowed_in": "Raman", "gruneisen_parameter": 1.8, "slope_cm-1_per_GPa": 6.8, "kinetic_energy_and_motion": "K 84%"}, {"frequency_cm-1": 108, "symmetry": "Au", "allowed_in": "infrared", "gruneisen_parameter": 1.8, "slope_cm-1_per_GPa": 6.9, "kinetic_energy_and_motion": "O 75%, K 21%; turns HCO₃ groups"}, {"frequency_cm-1": 115, "symmetry": "Bu", "allowed_in": "infrared", "gruneisen_parameter": 2.4, "slope_cm-1_per_GPa": 10.1, "kinetic_energy_and_motion": "O 53%, K 27%"}, {"frequency_cm-1": 117, "symmetry": "Bg", "allowed_in": "Raman", "gruneisen_parameter": 1.2, "slope_cm-1_per_GPa": 5.0, "kinetic_energy_and_motion": "O 78%, K 18%; turns HCO₃ groups"}, {"frequency_cm-1": 120, "symmetry": "Ag", "allowed_in": "Raman", "gruneisen_parameter": 2.0, "slope_cm-1_per_GPa": 8.9, "kinetic_energy_and_motion": "O 49%, F 26%, K 16%"}, {"frequency_cm-1": 124, "symmetry": "Au", "allowed_in": "infrared", "gruneisen_parameter": 2.2, "slope_cm-1_per_GPa": 10.1, "kinetic_energy_and_motion": "F 37%, O 36%, K 17%"}, {"frequency_cm-1": 136, "symmetry": "Ag", "allowed_in": "Raman", "gruneisen_parameter": 1.9, "slope_cm-1_per_GPa": 9.2, "kinetic_energy_and_motion": "K 89%"}, {"frequency_cm-1": 142, "symmetry": "Bg", "allowed_in": "Raman", "gruneisen_parameter": 1.8, "slope_cm-1_per_GPa": 9.1, "kinetic_energy_and_motion": "O 58%, K 27%"}, {"frequency_cm-1": 142, "symmetry": "Bu", "allowed_in": "infrared", "gruneisen_parameter": 1.7, "slope_cm-1_per_GPa": 8.8, "kinetic_energy_and_motion": "O 57%, K 32%"}, {"frequency_cm-1": 146, "symmetry": "Ag", "allowed_in": "Raman", "gruneisen_parameter": 1.7, "slope_cm-1_per_GPa": 9.1, "kinetic_energy_and_motion": "K 37%, O 32%, F 28%"}, {"frequency_cm-1": 152, "symmetry": "Au", "allowed_in": "infrared", "gruneisen_parameter": 2.6, "slope_cm-1_per_GPa": 14.6, "kinetic_energy_and_motion": "O 56%, K 33%"}, {"frequency_cm-1": 154, "symmetry": "Ag", "allowed_in": "Raman", "gruneisen_parameter": 1.7, "slope_cm-1_per_GPa": 9.6, "kinetic_energy_and_motion": "K 72%, O 23%"}, {"frequency_cm-1": 160, "symmetry": "Bg", "allowed_in": "Raman", "gruneisen_parameter": 2.3, "slope_cm-1_per_GPa": 13.5, "kinetic_energy_and_motion": "O 58%, K 40%"}, {"frequency_cm-1": 161, "symmetry": "Au", "allowed_in": "infrared", "gruneisen_parameter": 1.7, "slope_cm-1_per_GPa": 10.0, "kinetic_energy_and_motion": "O 71%, K 18%; turns HCO₃ groups"}, {"frequency_cm-1": 163, "symmetry": "Bg", "allowed_in": "Raman", "gruneisen_parameter": 2.8, "slope_cm-1_per_GPa": 16.9, "kinetic_energy_and_motion": "O 64%, K 22%; turns HCO₃ groups"}, {"frequency_cm-1": 166, "symmetry": "Bu", "allowed_in": "infrared", "gruneisen_parameter": 2.0, "slope_cm-1_per_GPa": 12.1, "kinetic_energy_and_motion": "K 47%, O 28%, F 21%"}, {"frequency_cm-1": 174, "symmetry": "Au", "allowed_in": "infrared", "gruneisen_parameter": 2.55, "slope_cm-1_per_GPa": 16.2, "kinetic_energy_and_motion": "K 36%, O 36%, F 26%"}, {"frequency_cm-1": 185, "symmetry": "Bu", "allowed_in": "infrared", "gruneisen_parameter": 1.26, "slope_cm-1_per_GPa": 8.4, "kinetic_energy_and_motion": "K 81%"}, {"frequency_cm-1": 192, "symmetry": "Bg", "allowed_in": "Raman", "gruneisen_parameter": 1.89, "slope_cm-1_per_GPa": 13.2, "kinetic_energy_and_motion": "F 68%, O 22%"}, {"frequency_cm-1": 205, "symmetry": "Ag", "allowed_in": "Raman", "gruneisen_parameter": 2.13, "slope_cm-1_per_GPa": 15.9, "kinetic_energy_and_motion": "F 58%, O 23%, K 17%"}, {"frequency_cm-1": 209, "symmetry": "Bu", "allowed_in": "infrared", "gruneisen_parameter": 1.91, "slope_cm-1_per_GPa": 14.6, "kinetic_energy_and_motion": "F 51%, O 38%"}, {"frequency_cm-1": 231, "symmetry": "Ag", "allowed_in": "Raman", "gruneisen_parameter": 1.73, "slope_cm-1_per_GPa": 14.6, "kinetic_energy_and_motion": "O 77%; shifts H₂O groups"}, {"frequency_cm-1": 232, "symmetry": "Bu", "allowed_in": "infrared", "gruneisen_parameter": 1.69, "slope_cm-1_per_GPa": 14.3, "kinetic_energy_and_motion": "O 64%, F 15%; shifts H₂O groups"}, {"frequency_cm-1": 263, "symmetry": "Bu", "allowed_in": "infrared", "gruneisen_parameter": 1.4, "slope_cm-1_per_GPa": 13.4, "kinetic_energy_and_motion": "O 81%"}, {"frequency_cm-1": 267, "symmetry": "Ag", "allowed_in": "Raman", "gruneisen_parameter": 1.4, "slope_cm-1_per_GPa": 13.6, "kinetic_energy_and_motion": "O 82%"}, {"frequency_cm-1": 300, "symmetry": "Ag", "allowed_in": "Raman", "gruneisen_parameter": 1.46, "slope_cm-1_per_GPa": 15.9, "kinetic_energy_and_motion": "F 63%, O 30%"}, {"frequency_cm-1": 307, "symmetry": "Bu", "allowed_in": "infrared", "gruneisen_parameter": 1.42, "slope_cm-1_per_GPa": 15.9, "kinetic_energy_and_motion": "F 65%, O 28%"}, {"frequency_cm-1": 656, "symmetry": "Bu", "allowed_in": "infrared", "gruneisen_parameter": 0.15, "slope_cm-1_per_GPa": 3.7, "kinetic_energy_and_motion": "O 80%; bends HCO₃ groups"}, {"frequency_cm-1": 656, "symmetry": "Ag", "allowed_in": "Raman", "gruneisen_parameter": 0.16, "slope_cm-1_per_GPa": 3.9, "kinetic_energy_and_motion": "O 83%; bends HCO₃ groups"}, {"frequency_cm-1": 660, "symmetry": "Ag", "allowed_in": "Raman", "gruneisen_parameter": 0.09, "slope_cm-1_per_GPa": 2.3, "kinetic_energy_and_motion": "O 70%, H 26%; bends HCO₃ groups"}, {"frequency_cm-1": 662, "symmetry": "Bu", "allowed_in": "infrared", "gruneisen_parameter": 0.11, "slope_cm-1_per_GPa": 2.7, "kinetic_energy_and_motion": "O 73%, H 21%; bends HCO₃ groups"}, {"frequency_cm-1": 718, "symmetry": "Bu", "allowed_in": "infrared", "gruneisen_parameter": 0.2, "slope_cm-1_per_GPa": 5.2, "kinetic_energy_and_motion": "H 73%, O 25%; turns H₂O groups"}, {"frequency_cm-1": 721, "symmetry": "Ag", "allowed_in": "Raman", "gruneisen_parameter": 0.2, "slope_cm-1_per_GPa": 5.3, "kinetic_energy_and_motion": "H 72%, O 25%; turns H₂O groups"}, {"frequency_cm-1": 745, "symmetry": "Au", "allowed_in": "infrared", "gruneisen_parameter": -0.06, "slope_cm-1_per_GPa": -1.5, "kinetic_energy_and_motion": "H 97%; turns H₂O groups"}, {"frequency_cm-1": 753, "symmetry": "Bg", "allowed_in": "Raman", "gruneisen_parameter": -0.04, "slope_cm-1_per_GPa": -1.1, "kinetic_energy_and_motion": "H 96%; turns H₂O groups"}, {"frequency_cm-1": 813, "symmetry": "Bg", "allowed_in": "Raman", "gruneisen_parameter": 0.08, "slope_cm-1_per_GPa": 2.2, "kinetic_energy_and_motion": "H 55%, C 37%; turns H₂O groups"}, {"frequency_cm-1": 819, "symmetry": "Au", "allowed_in": "infrared", "gruneisen_parameter": 0.12, "slope_cm-1_per_GPa": 3.7, "kinetic_energy_and_motion": "H 72%, C 20%; turns H₂O groups"}, {"frequency_cm-1": 838, "symmetry": "Au", "allowed_in": "infrared", "gruneisen_parameter": 0.08, "slope_cm-1_per_GPa": 2.4, "kinetic_energy_and_motion": "C 60%, H 26%; bends HCO₃ groups"}, {"frequency_cm-1": 855, "symmetry": "Bg", "allowed_in": "Raman", "gruneisen_parameter": 0.13, "slope_cm-1_per_GPa": 4.0, "kinetic_energy_and_motion": "H 43%, C 41%, O 15%; bends HCO₃ groups"}, {"frequency_cm-1": 1005, "symmetry": "Bu", "allowed_in": "infrared", "gruneisen_parameter": 0.16, "slope_cm-1_per_GPa": 5.8, "kinetic_energy_and_motion": "O 83%, C 16%; stretches C–O"}, {"frequency_cm-1": 1008, "symmetry": "Ag", "allowed_in": "Raman", "gruneisen_parameter": 0.16, "slope_cm-1_per_GPa": 6.0, "kinetic_energy_and_motion": "O 84%; stretches C–O"}, {"frequency_cm-1": 1046, "symmetry": "Au", "allowed_in": "infrared", "gruneisen_parameter": 0.0, "slope_cm-1_per_GPa": 0.0, "kinetic_energy_and_motion": "H 97%; bends HCO₃ groups"}, {"frequency_cm-1": 1051, "symmetry": "Bg", "allowed_in": "Raman", "gruneisen_parameter": 0.0, "slope_cm-1_per_GPa": -0.1, "kinetic_energy_and_motion": "H 96%; bends HCO₃ groups"}, {"frequency_cm-1": 1345, "symmetry": "Bu", "allowed_in": "infrared", "gruneisen_parameter": 0.12, "slope_cm-1_per_GPa": 5.6, "kinetic_energy_and_motion": "C 54%, O 42%; stretches C–O symmetrically"}, {"frequency_cm-1": 1359, "symmetry": "Ag", "allowed_in": "Raman", "gruneisen_parameter": 0.13, "slope_cm-1_per_GPa": 6.3, "kinetic_energy_and_motion": "C 57%, O 41%; stretches C–O symmetrically"}, {"frequency_cm-1": 1410, "symmetry": "Ag", "allowed_in": "Raman", "gruneisen_parameter": 0.07, "slope_cm-1_per_GPa": 3.6, "kinetic_energy_and_motion": "H 75%, O 16%; bends HCO₃ groups"}, {"frequency_cm-1": 1411, "symmetry": "Bu", "allowed_in": "infrared", "gruneisen_parameter": 0.07, "slope_cm-1_per_GPa": 3.8, "kinetic_energy_and_motion": "H 73%, O 16%; bends HCO₃ groups"}, {"frequency_cm-1": 1662, "symmetry": "Bu", "allowed_in": "infrared", "gruneisen_parameter": 0.05, "slope_cm-1_per_GPa": 2.9, "kinetic_energy_and_motion": "C 49%, H 33%, O 17%; stretches C–O antisymmetrically"}, {"frequency_cm-1": 1664, "symmetry": "Ag", "allowed_in": "Raman", "gruneisen_parameter": 0.07, "slope_cm-1_per_GPa": 4.3, "kinetic_energy_and_motion": "C 62%, O 21%, H 17%; stretches C–O antisymmetrically"}, {"frequency_cm-1": 1690, "symmetry": "Ag", "allowed_in": "Raman", "gruneisen_parameter": 0.01, "slope_cm-1_per_GPa": 0.6, "kinetic_energy_and_motion": "H 92%; bends H₂O groups"}, {"frequency_cm-1": 1699, "symmetry": "Bu", "allowed_in": "infrared", "gruneisen_parameter": 0.03, "slope_cm-1_per_GPa": 1.9, "kinetic_energy_and_motion": "H 76%; bends H₂O groups"}, {"frequency_cm-1": 2910, "symmetry": "Bu", "allowed_in": "infrared", "gruneisen_parameter": -0.08, "slope_cm-1_per_GPa": -8.4, "kinetic_energy_and_motion": "H 93%; stretches O–H"}, {"frequency_cm-1": 2911, "symmetry": "Ag", "allowed_in": "Raman", "gruneisen_parameter": -0.08, "slope_cm-1_per_GPa": -8.3, "kinetic_energy_and_motion": "H 93%; stretches O–H"}, {"frequency_cm-1": 3299, "symmetry": "Ag", "allowed_in": "Raman", "gruneisen_parameter": -0.16, "slope_cm-1_per_GPa": -19.1, "kinetic_energy_and_motion": "H 94%; stretches O–H"}, {"frequency_cm-1": 3307, "symmetry": "Bu", "allowed_in": "infrared", "gruneisen_parameter": -0.16, "slope_cm-1_per_GPa": -18.8, "kinetic_energy_and_motion": "H 94%; stretches O–H"}, {"frequency_cm-1": 3500, "symmetry": "Bu", "allowed_in": "infrared", "gruneisen_parameter": -0.01, "slope_cm-1_per_GPa": -0.7, "kinetic_energy_and_motion": "H 94%; stretches O–H"}, {"frequency_cm-1": 3504, "symmetry": "Ag", "allowed_in": "Raman", "gruneisen_parameter": 0.0, "slope_cm-1_per_GPa": -0.4, "kinetic_energy_and_motion": "H 94%; stretches O–H"}], "bulk_modulus_GPa": 27, "percent_change_of_axes_for_1_percent_of_volume": {"a": 0.19, "b": 0.52, "c": 0.25}}, "structure": {"cell": {"a": 5.431, "b": 7.152, "c": 7.443, "beta": 105.36}, "sites": [["K", "4f", 0.2048, 0.0033, 0.2657], ["H", "2e", 0.2881, 0.25, 0.8562], ["H", "2e", 0.291, 0.25, 0.6465], ["H", "2e", 0.6881, 0.25, 0.3901], ["C", "2e", 0.6902, 0.25, 0.1292], ["O", "2e", 0.1764, 0.25, 0.7279], ["O", "2e", 0.4503, 0.25, 0.0876], ["O", "2e", 0.8166, 0.25, 0.3141], ["O", "2e", 0.8313, 0.25, 0.0203], ["F", "2e", 0.5022, 0.25, 0.5103]], "relaxed_in": "r²SCAN", "starting_structure": "a measured one from the Crystallography Open Database"}, "ground_state": {"method": "r²SCAN", "program": "dft", "energy_above_hull_meV_per_atom": 0, "magnetic_order": "none"}, "notes_on_the_results": {"notes": ["A separate calculation of its harmonic spectrum, by frozen waves, found no imaginary mode at its own wavevectors."]}, "run_times": {"this_property": ["r²SCAN relaxation in a fixed cell, 9 runs (22 atoms, 144 k-points): from 9 s (2 steps) to 25 s (6 steps) on 16 vCPUs (AMD EPYC), summing to 2.8 min.", "r²SCAN DFPT Γ-point phonons with their ground state, 3 runs (22 atoms, 36 k-points): 20 to 64 s each on 16 vCPUs, summing to 2.3 min.", "Together these used 80 vCPU-minutes."]}}